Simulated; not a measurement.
{"formula": "Nb8Co2RhSb4", "space_group": "I-42m", "property": "Mössbauer parameters", "of": {"nucleus": "121Sb"}, "method": {"name": "r²SCAN", "program": "dft", "known_error": "In our tests its isomer shifts missed 16 measured ones by 0.5 mm/s on average, and its quadrupole couplings missed 83 measured ones of various elements, three of them Sb's, by 10% in the median."}, "notes": ["The parameters are for atoms at rest. Velocities are for the γ ray of 37.13 keV. The coupling is eQVzz, for the ground level's tabulated quadrupole moment Q of −543 mb (Stone, IAEA, INDC(NDS)-0833, 2021).", "The hyperfine field rests on the calculated magnetic order, leaves out its orbital and dipolar parts, and isn't given as a value. At Sb in Pd₂MnSb it was 15% too large (Phys. Rev. C 13, OSTI 7362589).", "The isomer shift is against InSb, from the density at the nucleus by a straight line that is fitted to the measured shifts of 16 sites. In our tests that line put InSb itself at +0.47 mm/s, and not at zero. How well it ranks similar crystals hasn't been tested.", "Spin–orbit coupling is left out, which can move the gradients at and beside Sb. In our tests it moved some heavy elements' by next to nothing, and Bi's in Bi₂Se₃ by over half.", "The gradients are those of the magnetic state, whose order, uneven filling of the orbitals or slight distortion can give a site a gradient or an asymmetry that the structure's symmetry forbids.", "The remaining notes are on the crystal's structure and ground state.", "r²SCAN puts the magnetic metals Cr, Fe and Co too low in energy beside many of their compounds, so one that has been made can seem unstable, most of all where that element is among its competing phases.", "r²SCAN can give a metal moments that are too large, or that the real one lacks, and can choose the wrong order."], "values": {"sites": {"Sb": {"isomer_shift_mm_per_s": 2.25, "quadrupole_coupling_mm_per_s": -2.78, "Vzz_1e21_V_per_m2": 6.33, "asymmetry": 0.02, "Vzz_axis": "at 83° to its shortest bond (to Rh)", "contact_hyperfine_field_T": null}}}, "structure": {"cell": {"a": 10.447, "c": 4.949}, "sites": [["Nb", "16j", 0.0815, 0.2957, 0.2411], ["Co", "4c", 0, 0.5, 0], ["Rh", "2a", 0, 0, 0], ["Sb", "8i", 0.1477, 0.1477, 0.722]], "relaxed_in": "r²SCAN", "starting_structure": "a calculated one, made by putting other elements into a structure from the Materials Project or the Crystallography Open Database and relaxing it with the learned potential PET-OMat"}, "ground_state": {"method": "r²SCAN", "program": "dft", "energy_above_hull_meV_per_atom": 76, "magnetic_order": "antiferromagnetic"}, "notes_on_the_results": {"notes": ["At Sb the calculation gives a contact hyperfine field of zero.", "By Löwdin's projections, Sb's valence shell holds 1.44 s and 3.54 p electrons, of which the p orbital along the axis of Vzz holds 1.17 electrons, and the two across it 1.18 each on average. These counts move charge from anions to cations, so they compare only between sites with like neighbours, and to about 0.03 electron. In our tests an imbalance of under 0.2 electron followed the gradient poorly. In a few test crystals an s electron was worth about −19 mm/s of shift, and a p electron +1."]}, "run_times": {"this_property": ["r²SCAN single point with electric field gradients, 2 runs (15 atoms, spin-polarised): 2.7 min (320 k-points) and 3.4 min (648 k-points) on 16 vCPUs (AMD EPYC).", "r²SCAN single point (15 atoms, 320 k-points, spin-polarised): 2.4 min on 16 vCPUs (AMD EPYC).", "Together these used 2.3 vCPU-hours."]}}